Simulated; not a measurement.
{"formula": "In4As3Te", "space_group": "I-42m", "property": "optical response and colour of a metal", "method": {"name": "r²SCAN+rVV10", "program": "dft", "known_error": "In our tests on 21 metals, its reflectance near 633 nm missed the measured one by 4 percentage points in the median, but by 19 to 28 in copper, TiN and AuAl₂, and in an earlier test by 38 in VN."}, "notes": ["The spectrum is that of independent particles, without local fields or spin–orbit coupling. The free electrons' damping isn't calculated, but taken as 0.1 eV. The transitions between bands are smeared by 0.1 eV, and their lifetimes, which would smooth peaks and dips, are left out.", "A reflectance is a flat surface's at normal incidence, and the colour is that of its mirror reflection in daylight. They and ε are means over polarisations. The film is free-standing and has that mean ε, and the sunlight is AM1.5G. The sphere is far smaller than the wavelength, and a value for a range is a mean over photon energy.", "The lowest plasmon is taken as the first energy at which ε₁ rises through zero with an ε₂ under 2, or under 5 if that zero is sharp. The strongest peak of energy loss can lie far higher."], "values": {"unscreened_plasma_energy_of_free_electrons_eV": 3.58, "least_unscreened_plasma_energy_over_polarisations_eV": 3.36, "polarisation_of_plasmon_and_onset": "none, as they are those of the mean ε", "lowest_plasmon_eV": 1.23, "interband_onset_eV": null, "width_of_clear_window_above_plasmon_eV": 0.87, "reflectance_percent": {"450 nm": 36, "550 nm": 31, "633 nm": 24, "650 nm": 23}, "permittivity_at_633_nm": {"ε1": 8.5, "ε2": 0.49}, "interband_ε2": {"0.5 eV": 5.1, "0.75 eV": 2.7, "1 eV": 0.99, "1.25 eV": 0.41, "1.5 eV": 0.32, "2 eV": 0.41, "3 eV": 9.6, "5 eV": 7.9}, "colour_CIELAB": {"L*": 62, "a*": -4, "b*": -8, "C*": 9}, "sunlight_absorbed_by_an_opaque_piece_percent": 64, "daylight_through_a_10_nm_film_percent": 63, "width_of_hyperbolic_range_eV": 0.0, "absorption_of_a_small_sphere_in_water_um2_per_um3": {"400 to 700 nm": 4.7, "700 to 1350 nm": 14}, "mean_interband_ε2_from_800_to_2500_nm": 1.6}, "structure": {"cell": {"a": 6.282, "c": 12.569}, "sites": [["In", "8i", 0.2311, 0.2311, 0.134], ["As", "2a", 0, 0, 0], ["As", "4d", 0, 0.5, 0.25], ["Te", "2b", 0, 0, 0.5]], "relaxed_in": "r²SCAN+rVV10", "starting_structure": "a calculated one from the Alexandria database"}, "ground_state": {"method": "r²SCAN+rVV10", "program": "dft", "energy_above_hull_meV_per_atom": 109, "magnetic_order": "none"}, "notes_on_the_results": {"notes": ["The free electrons' plasma energy is 3.58 eV (3.7 across c and 3.4 along c). With the transitions between bands, the lowest plasmon lies at 1.23 eV, where the mean ε₁ rises through zero and ε₂, with the free electrons' part, is 1.1. By axis, the lowest plasmons are: 1.23 eV across c and 1.24 eV along c.", "Up to 8 eV, the mean ε₂ of the transitions between bands has a local peak of 20 at 4.2 eV. It is already over 1 at 0.3 eV, the lowest energy that is looked at, so no onset is given. But it falls under 1 higher up. Counting only energies below 5 eV, it stays there longest from 1.00 eV, and that stretch ends at 2.11 eV. It stays under 1 from the plasmon up to 2.11 eV, which is a clear window of 0.87 eV.", "Between 0.5 and 5 eV, a small sphere of it in water absorbs with its most prominent peak at 1.08 eV, where its cross-section for each volume is 61 μm² per μm³ and ε is −3.4 + 1.7i for the polarisation that absorbs most. The sphere's plasmon needs ε₁ near −3.5 and a small ε₂."]}, "run_times": {"this_property": ["r²SCAN+rVV10 single point with independent-particle optics (8 atoms, 245 k-points, 67 empty bands): 25 min on 4 vCPUs (AMD EPYC)."]}}